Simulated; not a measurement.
{"formula": "PdAuZnAl", "space_group": "P4mm", "property": "relaxed structure and formation energy", "method": {"name": "r²SCAN", "program": "dft", "known_error": "On alloys and other crystals with few anions or none in our tests, it missed measured formation enthalpies by 0.05 eV per atom and volumes by 1.5% on average. Its competing phases and elements may have used any of our builds. Put on one zero, their energies agreed within 0.13 meV per atom in nine of ten, but about one magnetic run in fifty ended in another state."}, "notes": ["A learned potential took the relaxation's first steps, and DFT finished it. No distortion of lower symmetry was looked for, except any that an order of spins or orbitals brings, so the crystal may be unstable against one.", "The values with spin–orbit coupling rest on a further run, with no atom moved. All the others leave it out.", "The hull is built from a list of measured and predicted phases of these elements, in the same method. Most of those were relaxed by a learned potential and then loosely by DFT, which in a few left the potential's cell as it was.", "In our tests the cohesive energies of 22 transition metals missed by 0.4 eV per atom on average, and a compound carries its elements' errors in proportion.", "The states at the Fermi level are averaged over about 0.1 eV.", "The formation energy is relative to fcc Pd (ferromagnetic in r²SCAN, unlike the real metal; the moments lower that metal by about 10 meV per Pd atom), fcc Au, hcp Zn and fcc Al.", "Our list of phases has no other structure of this formula, so none was compared."], "structure": {"cell": {"a": 3.102, "c": 6.198}, "sites": [["Pd", "1a", 0, 0, 0], ["Au", "1a", 0, 0, 0.486], ["Zn", "1b", 0.5, 0.5, 0.7525], ["Al", "1b", 0.5, 0.5, 0.2242]], "relaxed_in": "r²SCAN", "before_relaxation": {"source": "a calculated one from the Alexandria database", "space_group": "P4mm", "cell": {"a": 3.118, "c": 6.337}, "sites": [["Pd", "1a", 0, 0, 0], ["Au", "1a", 0, 0, 0.4815], ["Zn", "1b", 0.5, 0.5, 0.7503], ["Al", "1b", 0.5, 0.5, 0.222]]}}, "values": {"formation_energy_eV_per_atom": -0.527, "energy_above_hull_meV_per_atom": 52, "cohesive_energy_eV_per_atom": 3.67, "band_gap_eV": 0.0, "states_at_fermi_level_per_eV_per_atom": 0.26, "unenhanced_sommerfeld_coefficient_mJ_per_K2_per_mol_of_atoms": 0.62, "density_g_per_cm3": 11.02, "volume_Å3_per_atom": 14.91, "magnetic_order": "none", "formation_energy_with_spin_orbit_eV_per_atom": -0.534, "band_gap_with_spin_orbit_eV": 0.0, "states_at_fermi_level_with_spin_orbit_per_eV_per_atom": 0.26, "dimensions_of_bonding": 3, "is_polar": true, "nearest_neighbours_Å": {"Pd–Al": 2.6, "Pd–Zn": 2.68, "Au–Al": 2.73}, "neighbours": {"Pd": "4 Al at 2.60 Å, 4 Zn at 2.68 Å, 2 Au at 3.01 and 3.19 Å and 4 Pd at 3.10 Å", "Au": "4 Al at 2.73 Å, 4 Zn at 2.75 Å, 2 Pd at 3.01 and 3.19 Å and 4 Au at 3.10 Å", "Zn": "4 Pd at 2.68 Å, 4 Au at 2.75 Å, 1 Al at 2.92 Å and 4 Zn at 3.10 Å", "Al": "4 Pd at 2.60 Å, 4 Au at 2.73 Å, 1 Zn at 2.92 Å and 4 Al at 3.10 Å"}, "lowest_mixture_of_other_formulas": [{"formula": "PdAl", "space_group": "P2_13", "share_of_atoms": 0.5, "formation_energy_eV_per_atom": -0.926, "structure_is_from": "the Materials Project"}, {"formula": "AuZn", "space_group": "P2_13", "share_of_atoms": 0.5, "formation_energy_eV_per_atom": -0.232, "structure_is_by_analogy": true}], "energy_above_that_mixture_meV_per_atom": 52}, "notes_on_the_results": {"notes": ["The AuZn in the mixture lies 10 meV per atom below a measured form, which is in space group Pm-3m (COD 1510322).", "No lower state came from starting with parallel spins."]}, "run_times": {"relaxation_and_ground_state": ["The learned potential PET-MAD, first guess at the structure, which DFT may not use (4 atoms): 10 s on 4 vCPUs (AMD EPYC).", "r²SCAN single point, 4 runs (4 atoms): from 5 s (150 k-points, spin-polarised) to 9 s (512 k-points, spin-polarised, light settings) on 4 vCPUs (AMD EPYC), summing to 28 s.", "r²SCAN relaxation, 2 runs (4 atoms): 23 s (648 k-points, 10 steps) and 23 s (576 k-points, 11 steps) on 4 vCPUs (AMD EPYC).", "r²SCAN relaxation (4 atoms, 3,388 k-points, 5 steps): 15 s on 16 vCPUs (AMD EPYC).", "r²SCAN single point with band energies (4 atoms, 810 k-points, bands at 325 k-points): 13 s on 4 vCPUs (AMD EPYC).", "r²SCAN single point with density of states (4 atoms, 2,744 k-points): 22 s on 4 vCPUs (AMD EPYC).", "r²SCAN+SOC single point with density of states (4 atoms, 2,744 k-points): 22 s on 16 vCPUs (AMD EPYC).", "Together these used 18 vCPU-minutes."]}}